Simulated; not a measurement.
{"formula": "LiMn(SO4)(OH)", "space_group": "P2_1/c", "property": "effective masses", "method": {"name": "r²SCAN+U without spin–orbit coupling or phonons, as the bare bands' conductivity masses, averaged over each edge's carriers at 300 K", "program": "The DFT code and BoltzTraP2 26.3.1"}, "notes": ["A carrier's mass is the harmonic mean over directions.", "The distance to the next band is the least at one k-point, among the states within 0.1 eV of the edge.", "The moments are held in their order, which a real crystal may have lost at 300 K. Another order, even of nearly the same energy, can halve or double a heavy mass.", "Values are capped at 50 mₑ. A heavier mass is only rough, and the interpolation's noise can make it far too light.", "These masses can depend strongly on the U, and with the same U two codes differed by a quarter in one of our tests. Real carriers in such a crystal may hop as small polarons, which are left out.", "Coordinates of k are in the reciprocal axes of the conventional cell.", "The remaining notes are on the crystal's structure and ground state.", "In our tests on oxides of divalent Mn or Ni, the gap in r²SCAN with a U was mostly too narrow, by up to 1.8 eV.", "r²SCAN+U can choose the wrong magnetic order, or give one to a crystal that really has none."], "caution": "Some of these results are doubtful; see the notes after them.", "values": {"electron_mass_mₑ": 0.58, "electron_masses_by_direction_mₑ": {"along b": 0.53, "at 4° from c": 0.55, "at 4° from the normal to the bc plane": 0.65}, "electron_density_of_states_mass_mₑ": 0.57, "effective_density_of_conduction_states_at_300_K_per_cm3": 1.1e+19, "conduction_bottom_at": "Γ", "distance_to_the_next_conduction_band_of_its_spin_eV": 0.47, "hole_mass_mₑ": 14, "hole_masses_by_direction_mₑ": {"along c": 6.3, "along b": 18, "normal to the bc plane": "over 50"}, "hole_density_of_states_mass_mₑ": 13, "effective_density_of_valence_states_at_300_K_per_cm3": 1.2e+21, "valence_top_at": "zone-boundary point k = (0.5, 0, −0.5)", "distance_to_the_next_valence_band_of_its_spin_eV": 0.13}, "structure": {"cell": {"a": 9.669, "b": 5.541, "c": 7.576, "beta": 109.87}, "sites": [["Li", "4e", 0.078, 0.0644, 0.3154], ["Mn", "4e", 0.4392, 0.2327, 0.371], ["H", "4e", 0.3249, 0.5039, 0.0927], ["S", "4e", 0.2055, 0.5643, 0.5094], ["O", "4e", 0.0961, 0.0831, 0.8662], ["O", "4e", 0.1522, 0.6866, 0.0057], ["O", "4e", 0.2324, 0.0429, 0.1979], ["O", "4e", 0.3471, 0.5627, 0.4703], ["O", "4e", 0.4218, 0.0691, 0.6241]], "relaxed_in": "r²SCAN+U (U = 1.7 eV on Mn)", "starting_structure": "a measured one from the Crystallography Open Database"}, "ground_state": {"method": "r²SCAN+U", "program": "dft", "energy_above_hull_meV_per_atom": 0, "magnetic_order": "antiferromagnetic"}, "notes_on_the_results": {"notes": ["Holes, whose edge lies at the zone-boundary point k = (0.5, 0, −0.5): 6.33 mₑ along c, 17.5 along b and 290 normal to the bc plane, with a harmonic mean of 13.7. Their density-of-states mass, with all bands and valleys, is 13.3 mₑ. At the edge's own wavevector, the next band of its spin lies 0.24 eV lower. Among the states within 0.1 eV of the edge, that vertical distance falls to about 0.13 eV."], "on_the_method": {"known_error": "We have no test on magnets or on bands as narrow as its holes', whose masses depend strongly on the functional and the U, and whose real carriers often hop as small polarons."}}, "run_times": {"this_property": ["r²SCAN+U single point with band energies, 5 runs (36 atoms, 100 k-points, spin-polarised): from 64 s (bands at 76 k-points) to 2.0 min (bands at 320 k-points) on 16 vCPUs (AMD EPYC), summing to 7.7 min.", "BoltzTraP2, band interpolation and Boltzmann transport (36 atoms, 6 bands, 600 irreducible k-points): 10 s on 4 vCPUs (AMD EPYC).", "Together these used 2.1 vCPU-hours."]}}